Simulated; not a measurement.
{"formula": "PbS", "space_group": "Fm-3m", "property": "the elastic constants, and the bulk, shear and Young's moduli", "method": {"name": "small strains, starting from the crystal as relaxed in revTPSS", "program": "VASP 6.6.1", "run_in": "revTPSS", "as_run": ["VASP strained the relaxed crystal, in revTPSS."], "in_general": "The cell is strained slightly along each independent direction, its atoms are relaxed, and the elastic constants are read from the stresses, in the ground state's own method and magnetic order. The moduli are Hill's means for a dense polycrystal at 0 K. They say how a perfect crystal gives at first, and nothing of when it yields or breaks. Our DFT code, VASP or ABINIT gives the forces and stresses, and our own scripts fit the constants to them. Outside our DFT code they also relax the atoms, and they correct VASP's stress for its cutoff."}, "notes": ["VASP strained the relaxed crystal, in revTPSS."], "caution": "Some of these results are doubtful; see the notes after them.", "structure": {"cell": {"a": 5.964}, "sites": [["Pb", "4a", 0, 0, 0], ["S", "4b", 0.5, 0.5, 0.5]], "relaxed_in": "revTPSS", "starting_structure": "a measured one from the Crystallography Open Database"}, "values": {"bulk_modulus_in_GPa": 57, "shear_modulus_in_GPa": 30, "Young's_modulus_in_GPa": 77}, "notes_on_the_results": {"notes": ["Elastic constants in GPa (atoms relaxed under strains of about 1%): C₁₁ = 141, C₁₂ = 14.9, C₄₄ = 17.4.", "A polycrystal, by Hill's mean: bulk modulus 56.8 GPa, shear modulus 30.0 GPa, Young's modulus 76.5 GPa, Poisson's ratio 0.28. The crystal is so anisotropic that the mean is only a rough guide, since Reuss's and Voigt's bounds put the shear modulus between 24.4 and 35.5 GPa."]}, "run_times": {"this_calculation": ["The learned potential PET-OMat, finite-difference Hessian to precondition DFT's relaxation, 2 runs (2 atoms): 1 s each on 4 vCPUs (AMD EPYC).", "VASP, revTPSS relaxation in a fixed cell for the elastic constants, 2 runs (2 atoms, 1,024 k-points, 1 step): 31 to 46 s each on 16 vCPUs.", "Together these used 21 vCPU-minutes."]}}